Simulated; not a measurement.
{"formula": "ZrMo2O8", "space_group": "P-31c", "property": "Bader charges", "method": {"name": "r²SCAN+rVV10, with Bader's analysis of the density", "program": "our DFT code", "known_error": "In our tests on over 100 crystals, our DFT code's and VASP's mean charges of an element differed by 0.01 e in the median, and by about 0.3 e at most, in perchlorates, where our DFT code's match a calculation with all the electrons."}, "notes": ["Sites are numbered by element in the order of the structure's list, and are given only where an element's atoms differ by 0.05 e or more.", "A Bader charge is not an oxidation state: in a salt it's usually smaller, and in an alloy it also counts how the atoms share the space.", "Our own script averages the atoms' charges, and gives any maximum of the density on a bond between two like atoms of a non-metal or metalloid to those atoms.", "The remaining notes are on the crystal's structure and ground state.", "A real form can lie above another if it is made at high pressure or temperature. DFT can also misrank two forms, as r²SCAN puts rutile above anatase, and hcp Co above bcc.", "In a wide-gap oxide of Ti, V, Nb, Ta, Mo or W, the gap in r²SCAN+rVV10 is typically 0 to 15% below the measured edge of absorption, by our tests."], "caution": "The crystal's structure or ground state is in some doubt; see the notes after the results.", "values": {"mean_charges_e": {"Zr": 2.79, "Mo": 2.78, "O": -1.04}, "charges_of_unlike_sites_e": {"O1": -1.1, "O2": -0.9, "O3": -1.09, "O4": -1.09}, "mean_basin_volumes_Å3": {"Zr": 10.2, "Mo": 10.8, "O": 17.0}}, "structure": {"cell": {"a": 10.121, "c": 11.394}, "sites": [["Zr", "2b", 0, 0, 0], ["Zr", "4f", "1/3", "2/3", 0.03], ["Mo", "12i", 0.0168, 0.343, 0.6534], ["O", "12i", 0.0049, 0.1699, 0.1054], ["O", "12i", 0.052, 0.3647, 0.8007], ["O", "12i", 0.1623, 0.4956, 0.1314], ["O", "12i", 0.1611, 0.5001, 0.5723]], "relaxed_in": "r²SCAN+rVV10", "starting_structure": "a calculated one from the Materials Project"}, "ground_state": {"method": "r²SCAN+rVV10", "program": "our DFT code", "energy_above_hull_meV_per_atom": 29, "magnetic_order": "none"}, "notes_on_the_results": {"notes": ["The remaining notes are on the crystal's structure and ground state.", "The crystal lies 29 meV per atom above another structure of this formula, a measured one (COD 1540280) in space group C2/c."]}, "run_times": {"this_property": ["Our DFT code, r²SCAN+rVV10 single point with Bader charges (66 atoms, 4×4×4 k-mesh): 49 s on 16 vCPUs (AMD EPYC)."]}}